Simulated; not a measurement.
{"formula": "Pd5IrTe12", "space_group": "C2/m", "property": "plasma frequency and Fermi velocity", "method": {"name": "r²SCAN+rVV10", "program": "The DFT code and BoltzTraP2 26.3.1", "known_error": "In our tests on 28 metals, its plasma frequencies missed the measured ones by 13% in the median and were mostly too high, most of all in the magnets Fe and FeSn, at 1.7 and 2.6 times the measured."}, "notes": ["BoltzTraP2 interpolated the bands from 2640 irreducible k-points. The sums over the Fermi surface are at 300 K, without spin–orbit coupling. The plasma frequency is Drude's, unscreened. All electrons are taken to have one mean free path λ, which isn't calculated. Correlations that make electrons heavier are left out."], "values": {"plasma_frequency_eV": 2.81, "rms_fermi_velocity_1e5_m_per_s": 4.35, "resistivity_times_mean_free_path_1e-16_ohm_m2": 31.4, "lowest_plasma_frequency_eV": 2.48, "highest_plasma_frequency_eV": 3.09, "resistivity_times_mean_free_path_along_best_axis_1e-16_ohm_m2": 28.0, "resistivity_times_mean_free_path_along_worst_axis_1e-16_ohm_m2": 36.4}, "structure": {"cell": {"a": 6.933, "b": 12.01, "c": 11.294, "beta": 101.55}, "sites": [["Pd", "2a", 0, 0, 0], ["Pd", "4g", 0, 0.3335, 0], ["Pd", "4h", 0, 0.1667, 0.5], ["Ir", "2d", 0, 0.5, 0.5], ["Te", "4i", 0.1313, 0, 0.3773], ["Te", "4i", 0.2933, 0, 0.8736], ["Te", "8j", 0.1247, 0.3357, 0.3774], ["Te", "8j", 0.208, 0.1661, 0.1255]], "relaxed_in": "r²SCAN+rVV10", "starting_structure": "a calculated one from the Alexandria database"}, "ground_state": {"method": "r²SCAN+rVV10", "program": "dft", "energy_above_hull_meV_per_atom": 32, "magnetic_order": "none"}, "notes_on_the_results": {"notes": ["The plasma frequency is 3.09 eV at 2° from a, 2.84 along b and 2.48 at 2° from the normal to the ab plane, with a root mean square of 2.81. On their own k-mesh, these sums have 0.41 states per eV and atom at the Fermi level.", "The resistivity times λ is 28.0 × 10⁻¹⁶ Ω m² at 8° from a, 30.8 along b and 36.4 at 8° from the normal to the ab plane, with a harmonic mean of 31.4."]}, "run_times": {"this_property": ["r²SCAN+rVV10 single point with band energies, 13 runs (18 atoms, 120 k-points): from 45 s (bands at 320 k-points) to 3.3 min (bands at 660 k-points) on 16 vCPUs, summing to 23 min.", "BoltzTraP2, band interpolation and Boltzmann transport, 5 runs (18 atoms): from 2 s (8 bands, 55 irreducible k-points) to 47 s (10 bands, 2,640 irreducible k-points) on 4 vCPUs (AMD EPYC), summing to 63 s.", "Together these used 6.1 vCPU-hours."]}}